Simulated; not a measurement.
{"formula": "K2MnSb2Se6", "space_group": "C2/m", "property": "plasma frequency and Fermi velocity", "method": {"name": "r²SCAN+rVV10", "program": "The DFT code and BoltzTraP2 26.3.1", "known_error": "In our tests on 28 metals, its plasma frequencies missed the measured ones by 13% in the median and were mostly too high, most of all in the magnets Fe and FeSn, at 1.7 and 2.6 times the measured."}, "notes": ["BoltzTraP2 interpolated the bands from 1392 irreducible k-points. The sums over the Fermi surface are at 300 K, without spin–orbit coupling. The plasma frequency is Drude's, unscreened. All electrons are taken to have one mean free path λ, which isn't calculated. Correlations that make electrons heavier are left out.", "These are the figures of the magnetic order that is given, and can change much with that order.", "The remaining notes are on the crystal's structure and ground state.", "Without a U, r²SCAN+rVV10 can turn an insulating sulfide or selenide with moments into a metal, as r²SCAN did GaV₄S₈ in our tests, though most such metals had no gap in HSE06 either.", "r²SCAN+rVV10 can give a metal moments that are too large, or that the real one lacks, and can choose the wrong order."], "caution": "The crystal's structure or ground state is in some doubt; see the notes after the results.", "values": {"plasma_frequency_eV": 1.88, "rms_fermi_velocity_1e5_m_per_s": 2.93, "resistivity_times_mean_free_path_1e-16_ohm_m2": 46.3, "lowest_plasma_frequency_eV": 0.47, "highest_plasma_frequency_eV": 2.35, "resistivity_times_mean_free_path_along_best_axis_1e-16_ohm_m2": 30.3, "resistivity_times_mean_free_path_along_worst_axis_1e-16_ohm_m2": 367, "spin_polarisation_of_current_percent": -4}, "structure": {"cell": {"a": 6.826, "b": 11.818, "c": 8.178, "beta": 107.27}, "sites": [["K", "4g", 0, 0.1718, 0], ["Mn", "2c", 0, 0, 0.5], ["Sb", "4h", 0, 0.3284, 0.5], ["Se", "4i", 0.2306, 0, 0.3115], ["Se", "8j", 0.2307, 0.1562, 0.7001]], "relaxed_in": "r²SCAN+rVV10", "starting_structure": "a calculated one from the Alexandria database"}, "ground_state": {"method": "r²SCAN+rVV10", "program": "dft", "energy_above_hull_meV_per_atom": 65, "magnetic_order": "ferromagnetic", "kind_of_order_is_decided_in_this_method": false}, "notes_on_the_results": {"notes": ["The plasma frequency is 2.35 eV along b, 2.19 along a and 0.47 normal to the ab plane, with a root mean square of 1.88.", "The resistivity times λ is 30.3 × 10⁻¹⁶ Ω m² along b, 34.4 at 2° from a and 367 at 2° from the normal to the ab plane, with a harmonic mean of 46.3.", "The mean plasma frequency is 1.30 eV for the majority spin and 1.35 eV for the minority spin, which add in squares. In these sums the two spins have 0.30 and 0.15 states per eV and atom, with root-mean-square velocities of 2.50 and 3.62 × 10⁵ m/s. With one relaxation time, the current's spin polarisation is 4%, in favour of the minority spin.", "The remaining notes are on the crystal's structure and ground state.", "The magnetic order is undecided, since the lowest states are too close to rank with confidence."]}, "run_times": {"this_property": ["r²SCAN+rVV10 single point with band energies, 8 runs (11 atoms, 288 k-points, spin-polarised): from 17 s (bands at 77 k-points) to 2.4 min (bands at 320 k-points) on 16 vCPUs, summing to 13 min.", "BoltzTraP2, band interpolation and Boltzmann transport, 4 runs (11 atoms, 6 bands): from 3 s (546 irreducible k-points) to 10 s (1,392 irreducible k-points) on 4 vCPUs (AMD EPYC), summing to 24 s.", "Together these used 3.4 vCPU-hours."]}}